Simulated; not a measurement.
{"formula": "LaAg12", "space_group": "I4/mmm", "property": "relaxed structure and formation energy", "method": {"name": "r²SCAN", "program": "dft", "known_error": "On alloys and other crystals with few anions or none in our tests, it missed measured formation enthalpies by 0.05 eV per atom and volumes by 1.5% on average. Its competing phases and elements may have used any of our builds. Put on one zero, their energies agreed within 0.13 meV per atom in nine of ten, but about one magnetic run in fifty ended in another state."}, "notes": ["A learned potential took the relaxation's first steps, and DFT finished it. No distortion of lower symmetry was looked for, except any that an order of spins or orbitals brings, so the crystal may be unstable against one.", "The hull is built from a list of measured and predicted phases of these elements, in the same method. Most of those were relaxed by a learned potential and then loosely by DFT, which in a few left the potential's cell as it was.", "In our tests the cohesive energies of 22 transition metals missed by 0.4 eV per atom on average, and a compound carries its elements' errors in proportion.", "The states at the Fermi level are averaged over about 0.1 eV.", "A label such as Ag1 counts that element's sites, in the structure's order.", "The formation energy is relative to double hcp La and fcc Ag.", "Our list of phases has no other structure of this formula, so none was compared."], "values": {"formation_energy_eV_per_atom": -0.066, "energy_above_hull_meV_per_atom": 24, "cohesive_energy_eV_per_atom": 3.02, "band_gap_eV": 0.0, "states_at_fermi_level_per_eV_per_atom": 0.31, "unenhanced_sommerfeld_coefficient_mJ_per_K2_per_mol_of_atoms": 0.72, "density_g_per_cm3": 9.53, "volume_Å3_per_atom": 19.22, "magnetic_order": "none", "dimensions_of_bonding": 3, "is_polar": false, "nearest_neighbours_Å": {"Ag–Ag": 2.74, "La–Ag": 3.37}, "neighbours": {"La": "20 Ag (4 at 3.37, 8 at 3.45 and 8 at 3.64 Å)", "Ag1": "10 Ag (2 at 2.74, 4 at 2.77 and 4 at 2.92 Å) and 2 La at 3.64 Å [icosahedron]", "Ag2": "13 Ag at 2.80 to 3.39 Å and 1 La at 3.37 Å", "Ag3": "10 Ag (4 at 2.77, 2 at 2.94 and 4 at 3.03 Å) and 2 La at 3.45 Å [distorted icosahedron]"}, "lowest_mixture_of_other_formulas": [{"formula": "Ag", "share_of_atoms": 0.643}, {"formula": "La14Ag51", "space_group": "P-6", "share_of_atoms": 0.357, "formation_energy_eV_per_atom": -0.253, "structure_is_from": "the Materials Project"}], "energy_above_that_mixture_meV_per_atom": 24}, "structure": {"cell": {"a": 9.541, "c": 5.489}, "sites": [["La", "2a", 0, 0, 0], ["Ag", "8f", 0.25, 0.25, 0.25], ["Ag", "8i", 0.353, 0, 0], ["Ag", "8j", 0.2817, 0.5, 0]], "relaxed_in": "r²SCAN", "before_relaxation": {"source": "a calculated one from the Alexandria database", "space_group": "I4/mmm", "cell": {"a": 9.628, "c": 5.569}, "sites": [["La", "2a", 0, 0, 0], ["Ag", "8f", 0.25, 0.25, 0.25], ["Ag", "8i", 0.3522, 0, 0], ["Ag", "8j", 0.283, 0.5, 0]]}}, "notes_on_the_results": {"notes": ["The relaxed crystal is itself among the listed phases, one from Alexandria.", "No lower state came from starting with parallel spins."]}, "run_times": {"relaxation_and_ground_state": ["The learned potential PET-MAD, first guess at the structure, which DFT may not use (13 atoms): 11 s on 4 vCPUs (Intel Xeon).", "r²SCAN single point, 5 runs (13 atoms): from 12 s (160 k-points, light settings) to 46 s (160 k-points, spin-polarised, light settings) on 4 vCPUs, summing to 2.1 min.", "r²SCAN relaxation (13 atoms, 160 k-points, 4 steps): 10 s on 16 vCPUs (AMD EPYC).", "r²SCAN single point with band energies (13 atoms, 160 k-points, bands at 94 k-points): 12 s on 16 vCPUs (AMD EPYC).", "Together these used 15 vCPU-minutes."]}}